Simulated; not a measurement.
{"material": "amorphous SiO₂/largely crystalline HfO₂ with an oxide layer of 50% Gd and 50% Sc, at 3.6×10¹⁴ cations/cm²", "family": "thinner and thicker dipole layers between amorphous silica and largely crystalline hafnia", "design": {"dopant": "Gd", "codopant": "Sc", "share": 50, "cations": 4}, "added_cations_1e14_per_cm2": {"Gd": 1.81, "Sc": 1.81}, "method": "Learned potentials made this structure. NEP89 quenched the two films, and PET-MAD relaxed them, and then, with every mass set to 25 u, melted the middle of the stack at 5000 K, held it at 3200 K for 4.5 ps, cooled it to 1400 K in 9 ps and then to 100 K, and relaxed it. r²SCAN in VASP at 420 eV (PAW, Γ point, dipole correction) then relaxed it for up to 12 steps, towards 0.12 eV/Å. Atoms tagged 0 stayed where the potentials put them, and those tagged 2 moved as one body. A threshold shift is the vacuum step of a blank, which is the same stack with a layer of HfO₂, less this stack's. The learned potential is poor for open 4f shells, so it melted Y in place of Gd, and only the DFT relaxation tells the two apart. There Gd is trivalent, with its 4f electrons held in the core, so their levels are left out of the gap. Our DFT code has no PAW file of Eu, Gd or Yb with 4f in the core, so VASP calculated these cells. The undoped ones are our DFT code's. The blank's layer has as many cations as this one. What HSE06 adds to the blank is taken from a blank with eight. No cell was tested for whether bonds still join the silica to the hafnia.", "check_against_measurements": "At this dose the method failed its check. With La, Al and Y, mean shifts from the blank were 0.165 V off, where predicting no shift gives 0.166, though the three came out in the measured order. From the stack with no layer, which wasn't the check's zero, they were 0.05 V off. The measured values were interpolated or scaled from other doses, and the other elements and quantities are unchecked at this one. Measured with Gd alone, in other stacks: about −0.35 V from a cap of unknown dose, though +0.11 V without the gate's silicon overlayer (Caraveo-Frescas et al., Applied Physics Letters, 2012). Measured with Sc alone, in other stacks: −0.05 V for a whole film of its oxide, with fixed charge taken out (Adachi et al., ECS Transactions 11(4), 157, 2007).", "limits": "There is no silicon channel, gate metal or fixed charge, and the layer was put at the interface by hand. The potentials have no explicit long-range electrostatics. PET-MAD's energies favour large dipoles more than r²SCAN's do, so it probably exaggerates differences between layers. The slab's free faces can set its gap. The melt's height is fixed by an assumed volume for each oxide, which the added thickness mostly repeats.", "note": "This is one small glass. Its step scatters from glass to glass by 0.6 to 1.2 V, depending on the layer, so only the mean of many is a prediction. A state's shares are of its weight inside VASP's PAW spheres, and another division would give other shares.", "zero_of_the_shifts": "The blank only adds HfO₂ to HfO₂, which should shift nothing, yet its vacuum step lies 0.21 ± 0.05 V from that of the stack with no layer, for an unknown cause. So the zero of these shifts is unsure by about that much, and those from the blank were mostly more negative than the measured ones. This layer's mean shift is negative from the blank and positive from the stack with no layer, so the calculation doesn't show which way it moves a threshold.", "threshold_shift_of_all_cells_V": {"mean": -0.132, "standard_error": 0.083, "cells": 128, "mean_from_the_stack_with_no_layer": 0.081}, "r2SCAN": {"vacuum_step_hafnia_less_silica_eV": -1.787, "slab_gap_eV": 3.589, "highest_filled_state_shares": {"O": 0.91, "Si": 0.0, "Hf": 0.07, "Gd": 0.02, "Sc": 0.0}, "lowest_empty_state_shares": {"O": 0.14, "Si": 0.0, "Hf": 0.86, "Gd": 0.0, "Sc": 0.0}, "threshold_shift_V": 0.276, "largest_force_left_eV_per_angstrom": 0.251, "dopants": {"Gd": {"effective_coordination_number": 3.91, "oxygen_bond_angstrom": 2.228, "share_of_its_oxygens_on_Si": 0.25, "share_of_its_oxygens_on_Hf": 0.88}, "Sc": {"effective_coordination_number": 5.33, "oxygen_bond_angstrom": 2.121, "share_of_its_oxygens_on_Si": 0.1, "share_of_its_oxygens_on_Hf": 1.0}}, "Si_O_Si_bridges": 44, "oxygens_on_one_Si": 8, "O_O_bonds": 0}, "structure_from_the_learned_potentials": {"cell_angstrom": [10.5, 10.5, 28.0], "elements": "O O O O O O Si O Si Si Si O O O O O Si Si Si O O O O O O Si Si Si O O O Si O O O O Si O O O O Si O O O O Si Si O O Si Si O O Si O O O O O Si Si Si Si O O O Si O O O Si O O Hf O O Hf O Hf O O O Hf O Hf O O O O Hf O Hf Hf Hf Hf O O O O O O Hf O O O Hf O Hf O O O O Hf O O Hf Hf O O O Hf O O Hf O Hf O O O Hf Hf O O O Hf Hf O O O O Hf O O O Gd Gd O Sc O O Sc O O", "tags": "1011100110110100010100100110001000010111100100001000111100111110010101012111221222212211122121112112112221111211222212122112211221112212211122211111111111", "positions_angstrom": [[8.302, 2.668, 9.866], [5.072, 6.774, 6.536], [6.185, 5.225, 9.2], [7.977, 4.434, 11.785], [1.538, 8.002, 11.92], [7.881, 7.636, 6.198], [1.552, 8.604, 6.541], [9.076, 10.234, 17.416], [4.598, 5.441, 9.641], [4.148, 9.952, 6.374], [7.059, 0.187, 11.647], [4.945, 6.97, 10.206], [2.979, 3.093, 6.443], [3.753, 2.185, 12.115], [3.766, 5.393, 8.266], [9.77, 1.144, 8.63], [4.413, 2.364, 6.674], [7.348, 6.384, 15.568], [8.202, 1.289, 9.034], [3.977, 4.508, 10.803], [1.189, 4.68, 8.025], [5.832, 3.13, 6.366], [0.139, 9.983, 12.866], [2.469, 7.542, 7.406], [9.342, 5.638, 5.477], [0.993, 6.496, 11.627], [3.951, 0.602, 11.82], [9.357, 4.074, 5.924], [6.7, 7.83, 8.39], [0.802, 9.751, 7.404], [1.195, 6.414, 9.991], [0.252, 5.694, 8.886], [4.373, 0.968, 5.826], [9.897, 6.681, 7.885], [2.63, 5.498, 5.942], [7.738, 6.819, 10.611], [3.447, 0.871, 8.828], [7.624, 1.682, 12.253], [0.825, 10.003, 10.173], [5.951, 2.917, 10.844], [9.86, 6.472, 11.982], [7.42, 2.819, 6.646], [1.883, 1.278, 8.644], [5.377, 3.971, 13.116], [0.444, 3.66, 5.836], [4.423, 2.023, 8.263], [1.805, 4.212, 6.568], [0.62, 0.262, 8.644], [5.474, 0.128, 12.138], [3.784, 10.035, 7.966], [9.432, 7.019, 6.345], [6.34, 7.835, 6.812], [2.623, 10.318, 12.421], [9.602, 5.016, 9.819], [6.49, 6.805, 9.615], [1.621, 5.284, 12.466], [8.34, 2.939, 5.238], [7.462, 1.465, 7.58], [8.548, 6.33, 16.735], [3.806, 0.372, 10.265], [4.721, 3.42, 11.751], [8.787, 5.661, 11.063], [5.665, 3.98, 14.702], [3.541, 6.37, 6.991], [8.438, 3.956, 7.322], [7.358, 0.288, 10.004], [2.795, 9.296, 5.668], [7.526, 2.986, 11.215], [5.598, 9.187, 6.248], [7.846, 9.415, 12.135], [0.24, 7.899, 5.802], [1.226, 9.585, 11.723], [7.799, 3.163, 20.744], [1.09, 10.295, 16.939], [4.654, 5.152, 17.305], [6.338, 4.848, 18.445], [7.798, 10.164, 20.744], [3.96, 1.41, 21.241], [8.176, 0.105, 14.585], [1.294, 6.658, 22.336], [7.842, 1.412, 22.701], [10.326, 6.66, 20.942], [10.326, 3.16, 20.944], [10.121, 4.865, 17.025], [2.589, 4.909, 22.712], [1.295, 3.158, 22.336], [8.987, 8.14, 18.933], [3.811, 1.32, 19.072], [8.951, 1.601, 19.145], [7.842, 4.911, 22.699], [6.549, 3.158, 22.331], [3.714, 10.282, 16.907], [9.212, 4.91, 21.228], [10.251, 1.44, 17.523], [7.68, 3.227, 18.668], [10.294, 8.616, 17.265], [0.148, 1.409, 22.757], [3.326, 4.974, 19.01], [1.277, 1.353, 18.914], [5.402, 1.408, 22.762], [6.4, 8.299, 18.807], [4.496, 4.814, 15.382], [1.295, 10.158, 22.337], [0.148, 4.91, 22.758], [2.548, 6.662, 20.755], [6.13, 6.76, 16.644], [1.006, 3.779, 13.733], [10.298, 1.599, 15.548], [5.095, 1.328, 16.996], [10.325, 10.159, 20.945], [6.423, 1.698, 18.412], [6.219, 10.122, 16.974], [5.073, 10.159, 20.949], [6.549, 6.658, 22.33], [2.589, 1.412, 22.713], [5.402, 8.408, 22.762], [2.555, 2.979, 18.688], [9.212, 1.409, 21.229], [10.304, 8.609, 15.292], [2.547, 3.164, 20.753], [7.8, 6.663, 20.744], [7.573, 6.694, 18.622], [0.132, 4.773, 15.19], [2.59, 8.411, 22.71], [3.961, 8.409, 21.239], [0.905, 3.468, 17.676], [8.869, 9.03, 13.847], [5.402, 4.909, 22.762], [7.841, 8.41, 22.698], [0.676, 6.495, 17.589], [2.458, 10.224, 18.554], [2.308, 6.921, 18.689], [0.148, 8.408, 22.758], [5.073, 3.159, 20.949], [7.668, 7.484, 14.486], [6.549, 10.158, 22.331], [9.213, 8.409, 21.228], [3.713, 8.514, 19.089], [1.206, 8.616, 18.802], [5.96, 2.496, 15.364], [5.073, 6.658, 20.947], [3.96, 4.908, 21.24], [2.547, 10.165, 20.754], [4.003, 3.141, 17.296], [2.131, 2.293, 14.35], [1.302, 0.374, 14.682], [8.475, 2.187, 14.549], [8.952, 4.953, 19.057], [7.48, 10.164, 18.581], [9.943, 2.901, 13.121], [8.764, 3.146, 16.971], [5.018, 8.536, 17.388], [7.074, 4.853, 14.977], [3.599, 6.867, 17.172]]}, "structure_after_r2SCAN": {"cell_angstrom": [10.5, 10.5, 28.0], "elements": "O O O O O O Si O Si Si Si O O O O O Si Si Si O O O O O O Si Si Si O O O Si O O O O Si O O O O Si O O O O Si Si O O Si Si O O Si O O O O O Si Si Si Si O O O Si O O O Si O O Hf O O Hf O Hf O O O Hf O Hf O O O O Hf O Hf Hf Hf Hf O O O O O O Hf O O O Hf O Hf O O O O Hf O O Hf Hf O O O Hf O O Hf O Hf O O O Hf Hf O O O Hf Hf O O O O Hf O O O Gd Gd O Sc O O Sc O O", "tags": "1011100110110100010100100110001000010111100100001000111100111110010101012111221222212211122121112112112221111211222212122112211221112212211122211111111111", "positions_angstrom": [[8.258, 2.707, 9.812], [5.072, 6.774, 6.536], [6.186, 5.242, 9.21], [7.989, 4.485, 11.787], [1.496, 8.127, 11.919], [7.881, 7.636, 6.198], [1.552, 8.604, 6.541], [9.126, 10.901, 17.447], [4.592, 5.467, 9.638], [4.148, 9.952, 6.374], [7.082, 0.3, 11.674], [4.948, 6.992, 10.206], [2.979, 3.093, 6.443], [3.808, 2.27, 12.197], [3.766, 5.393, 8.266], [9.77, 1.144, 8.63], [4.413, 2.364, 6.674], [7.329, 6.87, 15.546], [8.202, 1.289, 9.034], [3.923, 4.551, 10.779], [1.189, 4.68, 8.025], [5.832, 3.13, 6.366], [0.18, 10.206, 12.862], [2.469, 7.542, 7.406], [9.342, 5.638, 5.477], [1.03, 6.603, 11.611], [3.988, 0.7, 11.835], [9.357, 4.074, 5.924], [6.7, 7.83, 8.39], [0.802, 9.751, 7.404], [1.196, 6.445, 9.98], [0.252, 5.694, 8.886], [4.373, 0.968, 5.826], [9.897, 6.681, 7.885], [2.63, 5.498, 5.942], [7.752, 6.853, 10.616], [3.447, 0.871, 8.828], [7.65, 1.804, 12.223], [0.82, 10.056, 10.18], [5.926, 3.036, 10.895], [9.913, 6.472, 11.979], [7.42, 2.819, 6.646], [1.883, 1.278, 8.644], [5.315, 4.275, 13.109], [0.444, 3.66, 5.836], [4.423, 2.023, 8.263], [1.805, 4.212, 6.568], [0.62, 0.262, 8.644], [5.504, 0.215, 12.166], [3.784, 10.035, 7.966], [9.432, 7.019, 6.345], [6.34, 7.835, 6.812], [2.644, 10.44, 12.418], [9.598, 5.034, 9.817], [6.496, 6.821, 9.627], [1.766, 5.484, 12.492], [8.34, 2.939, 5.238], [7.462, 1.465, 7.58], [8.498, 6.796, 16.737], [3.84, 0.462, 10.283], [4.698, 3.553, 11.797], [8.815, 5.704, 11.069], [5.618, 4.47, 14.681], [3.541, 6.37, 6.991], [8.438, 3.956, 7.322], [7.352, 0.32, 10.025], [2.795, 9.296, 5.668], [7.512, 3.07, 11.165], [5.598, 9.187, 6.248], [7.912, 9.579, 12.212], [0.24, 7.899, 5.802], [1.246, 9.716, 11.738], [7.822, 3.84, 20.728], [1.109, 10.918, 16.982], [4.664, 5.792, 17.257], [6.36, 5.486, 18.394], [7.822, 10.841, 20.729], [3.984, 2.086, 21.226], [8.33, 0.571, 14.597], [1.318, 7.335, 22.321], [7.866, 2.088, 22.686], [10.35, 7.337, 20.927], [10.349, 3.837, 20.929], [10.16, 5.492, 16.998], [2.613, 5.586, 22.697], [1.319, 3.835, 22.321], [9.013, 8.76, 18.912], [3.847, 1.977, 19.064], [9.0, 2.285, 19.154], [7.866, 5.588, 22.684], [6.573, 3.835, 22.315], [3.724, 10.91, 16.923], [9.236, 5.586, 21.213], [10.29, 2.109, 17.54], [7.712, 3.88, 18.664], [10.344, 9.272, 17.344], [0.172, 2.086, 22.741], [3.368, 5.64, 19.005], [1.33, 2.013, 18.9], [5.426, 2.085, 22.746], [6.434, 8.892, 18.753], [4.482, 5.372, 15.341], [1.319, 10.835, 22.321], [0.172, 5.587, 22.743], [2.572, 7.339, 20.739], [6.097, 7.334, 16.55], [1.078, 4.13, 13.834], [10.352, 2.217, 15.567], [5.084, 1.96, 17.049], [10.348, 10.835, 20.93], [6.47, 2.351, 18.407], [6.224, 10.772, 16.986], [5.097, 10.836, 20.934], [6.572, 7.334, 22.314], [2.613, 2.089, 22.698], [5.425, 9.084, 22.746], [2.583, 3.649, 18.687], [9.236, 2.086, 21.214], [10.365, 9.132, 15.391], [2.571, 3.84, 20.738], [7.823, 7.339, 20.728], [7.607, 7.299, 18.623], [0.168, 5.261, 15.183], [2.614, 9.088, 22.695], [3.985, 9.085, 21.224], [0.934, 4.134, 17.711], [8.966, 9.45, 13.91], [5.426, 5.585, 22.746], [7.865, 9.087, 22.683], [0.694, 7.13, 17.608], [2.49, 10.869, 18.567], [2.337, 7.561, 18.68], [0.171, 9.084, 22.743], [5.097, 3.835, 20.934], [7.76, 7.93, 14.472], [6.573, 10.834, 22.316], [9.236, 9.085, 21.213], [3.745, 9.163, 19.086], [1.254, 9.258, 18.839], [5.931, 3.027, 15.414], [5.097, 7.335, 20.932], [3.984, 5.585, 21.225], [2.571, 10.842, 20.739], [4.027, 3.792, 17.308], [2.259, 2.699, 14.428], [1.287, 0.822, 14.699], [8.514, 2.678, 14.477], [8.968, 5.6, 19.074], [7.497, 10.818, 18.565], [10.103, 3.204, 13.082], [8.825, 3.78, 16.995], [5.033, 9.156, 17.352], [7.025, 5.358, 14.922], [3.603, 7.496, 17.157]]}, "run_times": ["melt and quench of 2 cells with the learned potential PET-MAD, 64 runs (154 atoms): 2,725 to 5,747 s each on 4 vCPUs (AMD EPYC, Intel Xeon).", "r²SCAN relaxation in VASP, 128 runs (154 atoms): 889 to 4,118 s each on 16 vCPUs (AMD EPYC, Intel Xeon).", "HSE06 single point in VASP, 4 runs (154 atoms): 1,072 to 1,148 s each on 16 vCPUs (AMD EPYC, Intel Xeon)."]}